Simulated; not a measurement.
{"property": "hyperfine couplings of a paramagnetic defect, as ESR and ENDOR would see them", "host": "β-Ga₂O₃", "formula": "Ga2O3", "defect": "Cr on a site of Ga", "symbol": "Cr_Ga", "charge": 0, "spin_S": "3/2", "lies_on": "site 2 of Ga's 2 kinds (6 O at a mean 2.00 Å in the crystal)", "method": "Every coupling is calculated by DFT, and not measured, in the plane-wave PAW program VASP 6.6.1 (a patched build), with the tensors as in Szász, Hornos, Marsman and Gali (Phys. Rev. B 88, 075202). Each is under its method's name: the screened hybrid HSE06; DD-PBE0, an unscreened hybrid with a share of 1/ε∞ = 0.265 of exact exchange (with ε∞ from r²SCAN in our DFT code); the meta-GGA r²SCAN; or the GGA PBEsol. With less exact exchange a trapped carrier tends to spread further. The cell has 170 sites, on r²SCAN's lattice from our DFT code, with the Γ point alone, a cutoff of 405 eV and the PAW files Cr_pv, Ga_d_GW and O. The starting structure and the spin came from an earlier search over sites, shapes and spins, in r²SCAN and HSE06 in our DFT code. HSE06 relaxed it at that spin, aiming at forces under 0.05 eV/Å. Each method was then made self-consistent at that one structure and spin, from HSE06's orbitals. The contact term includes VASP's perturbative term for the core's polarisation at Cr and O, which VASP finds with a GGA's potential in every method. It leaves out the frozen core's polarisation at Ga. No zero-field splitting is given, since this method can't give one for spins on heavier atoms or on separate anions. The calculation is scalar-relativistic, with no spin–orbit coupling, and so has no g shift and no orbital term. It has no vibrations either. Nuclear spins, moments and abundances are from EasySpin's table, after Stone (IAEA INDC(NDS)-0658 and 0650).", "lab_check": "For transition-metal guests' own nuclei, the method missed its check against 28 measured couplings: HSE06's median error in a coupling's size was 39%, with 8 within 30%. DD-PBE0's was 39%, r²SCAN's 51% and PBEsol's 48%. Even the 16 d³ and d⁵ ions of V to Fe, which have little orbital moment, were all too small in size in HSE06, by 30 to 57%. The 5 d⁷ and d⁸ ions of Co, Ni and Cu, whose orbital term is left out, were all too large, by 15 to 216%. For nuclei other than transition-metal guests' own, the method passed its check against 73 measured couplings of 45 centres: HSE06's median error in a coupling's size was 7%, with 65 within 30%. DD-PBE0's was 7%, r²SCAN's 10% and PBEsol's 19%. HSE06's median error in 16 measured quadrupole couplings' sizes was 8%, and 58 of 71 centres had the point group of their source's model. Signs weren't checked, and many of the measured values were read from abstracts or from others' tables. Another 8 measured centres have no finished calculation.", "known_error": "In tests in HSE06 on a few centres, the largest coupling of the atom with the most spin changed by up to 7% in a cell twice as large (5 centres, in SiC, AlN, Si₃N₄ and HfO₂), by up to 3% with a higher cutoff and finer grids (9 centres), and by under 1% when relaxed further (10). In the first two of those tests, weaker couplings changed by up to 11% and 6%. All of those were at the Γ point. For five more centres in smaller cells of InGaZnO₄, In₂O₃ and ZnO, three of them at a mean-value point, the higher cutoff and finer grids changed none by over 4%. In narrower gaps the spin reaches further, and the errors are larger: for Se⁺ in Si, in PBEsol, 512 sites on a mesh changed the nearest Si's coupling by about 20%, and a weaker one by over a factor of two. Each PAW file was tested on a few small radicals or free ions, against all-electron X2C in PySCF in the same functional, with the coupling's operator by our own code. Each isotope below has VASP's error in a for the worst test with s-like spin, and for the worst with pure p or d spin, whose a comes from polarisation alone, where there was such a test. Those errors are percentages of the all-electron HSE06 value, and a positive one lies on the side away from zero. With p or d spin, much of r²SCAN's and PBEsol's difference from HSE06 in a is this error in the core's treatment, so b and the atoms' spins compare the functionals more fairly. The field gradients weren't tested in that way. Quadrupole couplings of B, Zn, Ga, Ge and In may be somewhat off. Searching 47 defects again, with three times the random moves, found a state that was over 0.1 eV lower at 5 of their 154 stable charges (3%), all in oxides.", "definitions": "Couplings are for H = S·A·I, with the state's whole spin S, and include the sign of the isotope's magnetic moment. The isotropic part a is the contact term. The axial part b is half of the dipolar principal value of largest size, so an axial tensor has a + 2b along its axis and a − b across it. At g = 2, 28.0 MHz splits a line by 1 mT. Vzz is the electric field gradient's principal value of largest size, and η is |Vxx − Vyy|/|Vzz|. In the methods other than HSE06, b and Vzz are from the principal values whose axes lie nearest to HSE06's. An atom's spin is the net spin, in electrons, of all the space that is nearer to it than to any other atom, so a vacancy's is shared among its neighbours. The parts by angular momentum are those within its PAW sphere, which misses much of a diffuse orbital and can take in some of a neighbour's. Places are in Å from the defect's middle. They and the axes are in the Cartesian frame of the primitive cell below. A small v is a vacancy.", "notes": ["Spin lies in the d shell of Cr. Except in high-spin d⁵ and octahedral d³, the missing orbital term can change its couplings by up to a factor of three, or even their sign."], "structure_in_HSE06": {"in_words": "One Cr lies on a 6-fold site of Ga, with 6 O at 1.96 to 2.04 Å.", "atoms_as_element_x_y_z_spin": ["Cr 0.00 0.00 0.00 2.86", "O -1.92 0.00 -0.40 0.03", "O 0.34 -1.51 -1.21 0.02", "O 0.34 1.51 -1.21 0.02", "O 1.90 0.00 0.63 0.01", "O -0.16 1.52 1.35 0.01", "O -0.16 -1.52 1.35 0.01"]}, "spin_on_all_atoms_by_element": {"HSE06": {"Cr": 2.86, "Ga": 0.03, "O": 0.11}, "DD-PBE0": {"Cr": 2.86, "Ga": 0.03, "O": 0.11}, "r²SCAN": {"Cr": 2.81, "Ga": 0.04, "O": 0.14}, "PBEsol": {"Cr": 2.77, "Ga": 0.05, "O": 0.17}}, "isotopes": {"⁵³Cr": {"I": "3/2", "γ/2π_MHz/T": -2.411, "Q_barn": -0.15, "natural_abundance_percent": 9.501, "tests_on_radicals": {"with pure d spin": {"all_electron_a_in_HSE06_MHz": 62.9, "VASP's_error_percent": {"HSE06": 1, "r²SCAN": 27, "PBEsol": 7}}}}, "⁶⁹Ga": {"I": "3/2", "γ/2π_MHz/T": 10.248, "Q_barn": 0.171, "natural_abundance_percent": 60.108, "tests_on_radicals": {"with s-like spin": {"all_electron_a_in_HSE06_MHz": 1783, "VASP's_error_percent": {"HSE06": -1, "r²SCAN": -3, "PBEsol": 0}}, "with pure p spin": {"all_electron_a_in_HSE06_MHz": -310, "VASP's_error_percent": {"HSE06": 22, "r²SCAN": 31, "PBEsol": 5}}, "VASP's_error_in_b_in_HSE06_percent": -2}}, "¹⁷O": {"I": "5/2", "γ/2π_MHz/T": -5.774, "Q_barn": -0.0256, "natural_abundance_percent": 0.038, "tests_on_radicals": {"with s-like spin": {"all_electron_a_in_HSE06_MHz": -275, "VASP's_error_percent": {"HSE06": 3, "r²SCAN": 15, "PBEsol": 6}}, "with pure p spin": {"all_electron_a_in_HSE06_MHz": -58.8, "VASP's_error_percent": {"HSE06": 5, "r²SCAN": 69, "PBEsol": 19}}, "VASP's_error_in_b_in_HSE06_percent": 2}}}, "about_the_shells": "No symmetry was imposed on the runs. The approximate point group has those of the crystal's operations that keep the nearby atoms within 0.07 Å (0.2 Å in a flexible network, if its bonds match), and the main spins and their couplings within 15%, in HSE06 or on a mesh if one was run. Spins and tensors are averaged over it, since the supercell and its k-point often have less symmetry than the defect. Where they split like nuclei by more than that, the group found is too low. A shell is the nuclei of one element that lie about as far from the defect's middle and whose principal values match within about 5% of the largest, by symmetry or by chance. Its values are their mean, and its place, neighbours and axis are those of one of them. Only the defect's own atoms, those with the most spin and the most strongly coupled are given, and none that lies nearly as close to the defect's image in the next cell. The values are for one frozen structure, whose spin can be gathered on fewer atoms than ESR finds. A real centre that hops or tunnels between like distortions shows their average, and one on another of the host's sites may differ.", "approximate_point_group": "Cs", "shells": [{"nucleus": "⁵³Cr", "count": 1, "role": "the defect's own and the one with the most spin in HSE06", "place_Å": "0.00 0.00 0.00", "neighbours": "6 O at 1.96 to 2.04 Å", "spin_on_each_atom": {"HSE06": 2.858, "DD-PBE0": 2.859, "r²SCAN": 2.815, "PBEsol": 2.775}, "spin_in_its_sphere_in_HSE06": {"s": 0.023, "p": 0.027, "d": 2.83}, "isotropic_a_MHz": {"HSE06": 30.2, "DD-PBE0": 30.7, "r²SCAN": 28.0, "PBEsol": 27.4}, "core's_part_of_a_in_HSE06_MHz": 55.4, "axial_b_MHz": {"HSE06": -0.86, "DD-PBE0": -0.86, "r²SCAN": -0.71, "PBEsol": -0.89}, "principal_values_in_HSE06_MHz": [31.8, 30.4, 28.5], "quadrupole_coupling_eQVzz/h_MHz": {"HSE06": 4.53, "DD-PBE0": 4.54, "r²SCAN": 4.81, "PBEsol": 4.86}, "η_in_HSE06": 1.0}, {"nucleus": "⁶⁹Ga", "count": 2, "place_Å": "0.00 -3.04 -0.06", "from_the_nearest_atom_with_the_most_spin_Å": 3.04, "neighbours": "6 O at 1.94 to 2.09 Å", "spin_on_each_atom": {"HSE06": 0.004, "DD-PBE0": 0.004, "r²SCAN": 0.005, "PBEsol": 0.007}, "spin_in_its_sphere_in_HSE06": {"s": 0.004, "p": 0.001}, "isotropic_a_MHz": {"HSE06": 22.7, "DD-PBE0": 22.2, "r²SCAN": 29.4, "PBEsol": 38.7}, "axial_b_MHz": {"HSE06": 0.93, "DD-PBE0": 0.93, "r²SCAN": 0.92, "PBEsol": 0.97}, "principal_values_in_HSE06_MHz": [24.5, 21.8, 21.7], "axis_of_b_in_HSE06": "0.02 1.00 -0.01", "quadrupole_coupling_eQVzz/h_MHz": {"HSE06": 11.1, "DD-PBE0": 11.2, "r²SCAN": 10.7, "PBEsol": 10.6}, "η_in_HSE06": 0.21}, {"nucleus": "⁶⁹Ga", "count": 2, "place_Å": "1.73 -1.52 2.04", "from_the_nearest_atom_with_the_most_spin_Å": 3.08, "neighbours": "6 O at 1.94 to 2.08 Å", "spin_on_each_atom": {"HSE06": 0.003, "DD-PBE0": 0.003, "r²SCAN": 0.004, "PBEsol": 0.005}, "spin_in_its_sphere_in_HSE06": {"s": 0.002, "p": 0.001}, "isotropic_a_MHz": {"HSE06": 15.7, "DD-PBE0": 15.3, "r²SCAN": 20.4, "PBEsol": 27.6}, "axial_b_MHz": {"HSE06": 0.86, "DD-PBE0": 0.86, "r²SCAN": 0.85, "PBEsol": 0.9}, "principal_values_in_HSE06_MHz": [17.4, 14.8, 14.8], "axis_of_b_in_HSE06": "0.55 -0.47 0.69", "quadrupole_coupling_eQVzz/h_MHz": {"HSE06": 10.7, "DD-PBE0": 10.8, "r²SCAN": 10.3, "PBEsol": 10.3}, "η_in_HSE06": 0.22}, {"nucleus": "⁶⁹Ga", "count": 2, "place_Å": "-0.12 -1.52 -2.98", "from_the_nearest_atom_with_the_most_spin_Å": 3.35, "neighbours": "4 O at 1.83 to 1.87 Å", "spin_on_each_atom": {"HSE06": 0.003, "DD-PBE0": 0.003, "r²SCAN": 0.004, "PBEsol": 0.004}, "spin_in_its_sphere_in_HSE06": {"s": 0.002, "p": 0.002}, "isotropic_a_MHz": {"HSE06": 11.1, "DD-PBE0": 10.9, "r²SCAN": 14.7, "PBEsol": 17.9}, "axial_b_MHz": {"HSE06": 0.81, "DD-PBE0": 0.81, "r²SCAN": 0.82, "PBEsol": 0.86}, "principal_values_in_HSE06_MHz": [12.7, 10.4, 10.2], "axis_of_b_in_HSE06": "0.08 0.29 0.95", "quadrupole_coupling_eQVzz/h_MHz": {"HSE06": 15.2, "DD-PBE0": 15.2, "r²SCAN": 14.8, "PBEsol": 14.9}, "η_in_HSE06": 0.77}, {"nucleus": "⁶⁹Ga", "count": 1, "place_Å": "3.23 0.00 -0.67", "from_the_nearest_atom_with_the_most_spin_Å": 3.3, "neighbours": "4 O at 1.83 to 1.86 Å", "spin_on_each_atom": {"HSE06": 0.003, "DD-PBE0": 0.002, "r²SCAN": 0.003, "PBEsol": 0.004}, "spin_in_its_sphere_in_HSE06": {"s": 0.001, "p": 0.002}, "isotropic_a_MHz": {"HSE06": 8.86, "DD-PBE0": 8.66, "r²SCAN": 11.7, "PBEsol": 13.8}, "axial_b_MHz": {"HSE06": 0.77, "DD-PBE0": 0.77, "r²SCAN": 0.78, "PBEsol": 0.81}, "principal_values_in_HSE06_MHz": [10.4, 8.09, 8.08], "axis_of_b_in_HSE06": "0.92 0.00 -0.40", "quadrupole_coupling_eQVzz/h_MHz": {"HSE06": 15.3, "DD-PBE0": 15.4, "r²SCAN": 15.1, "PBEsol": 15.2}, "η_in_HSE06": 0.76}, {"nucleus": "⁶⁹Ga", "count": 2, "place_Å": "-2.90 1.52 -0.68", "from_the_nearest_atom_with_the_most_spin_Å": 3.34, "neighbours": "4 O at 1.83 to 1.87 Å", "spin_on_each_atom": {"HSE06": 0.002, "DD-PBE0": 0.002, "r²SCAN": 0.003, "PBEsol": 0.004}, "spin_in_its_sphere_in_HSE06": {"s": 0.001, "p": 0.001}, "isotropic_a_MHz": {"HSE06": 7.61, "DD-PBE0": 7.43, "r²SCAN": 10.3, "PBEsol": 13.1}, "axial_b_MHz": {"HSE06": 0.79, "DD-PBE0": 0.79, "r²SCAN": 0.8, "PBEsol": 0.82}, "principal_values_in_HSE06_MHz": [9.18, 6.97, 6.68], "axis_of_b_in_HSE06": "0.81 -0.55 0.17", "quadrupole_coupling_eQVzz/h_MHz": {"HSE06": 15.4, "DD-PBE0": 15.4, "r²SCAN": 15.1, "PBEsol": 15.3}, "η_in_HSE06": 0.58}, {"nucleus": "⁶⁹Ga", "count": 2, "place_Å": "-1.51 -1.52 2.65", "from_the_nearest_atom_with_the_most_spin_Å": 3.41, "neighbours": "4 O at 1.83 to 1.87 Å", "spin_on_each_atom": {"HSE06": 0.002, "DD-PBE0": 0.001, "r²SCAN": 0.002, "PBEsol": 0.002}, "spin_in_its_sphere_in_HSE06": {"s": 0.001, "p": 0.001}, "isotropic_a_MHz": {"HSE06": 6.33, "DD-PBE0": 6.19, "r²SCAN": 8.3, "PBEsol": 9.79}, "axial_b_MHz": {"HSE06": 0.65, "DD-PBE0": 0.65, "r²SCAN": 0.65, "PBEsol": 0.67}, "principal_values_in_HSE06_MHz": [7.62, 5.71, 5.65], "axis_of_b_in_HSE06": "-0.53 -0.34 0.77", "quadrupole_coupling_eQVzz/h_MHz": {"HSE06": 15.3, "DD-PBE0": 15.3, "r²SCAN": 14.9, "PBEsol": 15.0}, "η_in_HSE06": 0.66}, {"nucleus": "¹⁷O", "count": 1, "place_Å": "-1.92 0.00 -0.40", "from_the_nearest_atom_with_the_most_spin_Å": 1.96, "neighbours": "2 Ga at 1.83 Å and 1 Cr at 1.96 Å", "spin_on_each_atom": {"HSE06": 0.029, "DD-PBE0": 0.029, "r²SCAN": 0.036, "PBEsol": 0.042}, "spin_in_its_sphere_in_HSE06": {"s": -0.001, "p": 0.006}, "isotropic_a_MHz": {"HSE06": 3.71, "DD-PBE0": 3.65, "r²SCAN": 1.07, "PBEsol": 3.66}, "core's_part_of_a_in_HSE06_MHz": 0.53, "axial_b_MHz": {"HSE06": -1.16, "DD-PBE0": -1.14, "r²SCAN": -1.22, "PBEsol": -1.49}, "principal_values_in_HSE06_MHz": [5.6, 4.14, 1.39], "axis_of_b_in_HSE06": "-0.08 0.00 1.00", "quadrupole_coupling_eQVzz/h_MHz": {"HSE06": 6.4, "DD-PBE0": 6.38, "r²SCAN": 6.25, "PBEsol": 6.28}, "η_in_HSE06": 0.11}], "agreement_between_methods": {"about": "Each is against HSE06. The overlap is 1 − Σ|s − s′|/Σ(|s| + |s′|) over all atoms, and is 1 where their spins are the same. The counts and the mean are over the shells above that have a principal value of 5 MHz or more in HSE06, and the mean is of the changes' sizes, in the principal value whose axis lies nearest to that of HSE06's largest. DD-PBE0 has nearly HSE06's share of exact exchange in this host, so their agreement is little test.", "DD-PBE0": {"overlap_of_the_atoms'_spins": 1.0, "shells_with_the_same_sign_of_a": "8 of 8", "same_strongest_shell": true, "mean_change_in_the_largest_principal_value_percent": 2}, "r²SCAN": {"overlap_of_the_atoms'_spins": 0.99, "shells_with_the_same_sign_of_a": "8 of 8", "same_strongest_shell": false, "mean_change_in_the_largest_principal_value_percent": 28}, "PBEsol": {"overlap_of_the_atoms'_spins": 0.97, "shells_with_the_same_sign_of_a": "8 of 8", "same_strongest_shell": false, "mean_change_in_the_largest_principal_value_percent": 45}}, "host_crystal": {"space_group": "C2/m", "primitive_cell_Å": ["0.0000 3.0398 0.0000", "-1.3888 0.0000 5.6410", "6.1283 -1.5199 0.0022"], "supercell_matrix": [[-2, -2, -1], [-4, 1, 0], [1, -1, -2]], "nearest_image_Å": 12.6}, "run_times": ["a rough start in PBEsol or PBEsol+U, an HSE06 relaxation, and the couplings in HSE06 and then in the three other methods, in VASP (170 atoms): 6,776 s on 32 vCPUs (AMD EPYC)."]}